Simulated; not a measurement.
{"formula": "RbNdP4O12", "space_group": "C2/c", "property": "vacancy", "of": {"defect": "Nd vacancy", "ends_as": "Rb on Nd's site, 4.7 Å from a vacancy of Rb", "charge": 0}, "method": {"name": "r²SCAN supercell, relaxed in a fixed cell", "program": "our DFT code", "known_error": "In 25 pure metals the vacancy's energy was 0.3 eV from the measured one on average and up to 1.1 eV off, and five vacancies other than O's in compounds with a gap were 0.2 to 1.1 eV too low; no alloy or metallic compound was checked, and of magnetic compounds only two oxides, whose O vacancies were 0.3 and 0.9 eV too high."}, "notes": ["It is in a supercell of 108 atoms that repeats every 11.9 Å.", "The 4f electrons of Nd are held in the core, so a vacancy's electrons or holes can't change their number here. If they do in the real crystal, the vacancy takes less energy.", "In the compound the chemical potential of Nd is at most its element's, and wherever it is lower, the vacancy costs less by as much.", "Only the neutral defect was calculated, though in a crystal with a gap a charged one may cost less.", "The remaining notes are on the crystal's structure and ground state.", "Nd is calculated as trivalent, with its 4f electrons held in the core, so their moment and levels are left out. Its PAW file is pslibrary's, regenerated with an added f projector that was set by agreement with VASP.", "The gap in r²SCAN is usually too narrow, but the 4f levels that are left out, above all Pr's and Tb's, can really lie inside a wide gap, and make the real one narrower still."], "caution": "Some of these results are doubtful; see the notes after them.", "structure": {"cell": {"a": 7.905, "b": 12.802, "c": 10.685, "beta": 110.98}, "sites": [["Rb", "4e", 0, 0.1868, 0.25], ["Nd", "4e", 0, 0.8783, 0.25], ["P", "8f", 0.0388, 0.3339, 0.9922], ["P", "8f", 0.2167, 0.477, 0.441], ["O", "8f", 0.0624, 0.2528, 0.6064], ["O", "8f", 0.0674, 0.4316, 0.9098], ["O", "8f", 0.0977, 0.3753, 0.4376], ["O", "8f", 0.1488, 0.0089, 0.4208], ["O", "8f", 0.2066, 0.3037, 0.1049], ["O", "8f", 0.2234, 0.0318, 0.6749]], "relaxed_in": "r²SCAN", "starting_structure": "a measured one from the Crystallography Open Database"}, "values": {"formation_energy_with_its_atom_put_in_its_element_eV": 17.75, "the_same_with_no_atom_moved_eV": 18.97, "element_as": "double hcp Nd (space group P6_3/mmc)", "change_of_net_moment_without_4f_moments_muB": null}, "ground_state": {"method": "r²SCAN", "program": "our DFT code", "energy_above_hull_meV_per_atom": 0, "magnetic_order_without_4f_moments": "none"}, "notes_on_the_results": {"notes": ["Relaxing moves the nearest atoms: 8 O by 0.02 to 0.60 Å outwards. One Rb atom moves into the empty site and leaves its own, so the defect is an antisite, 4.7 Å from a vacancy of Rb. The distances that shorten by 0.4 Å or more, to under 3.6 Å, are 1 O–Rb from 3.33 to 2.70 Å, 1 O–Rb from 6.08 to 2.71 Å, 1 O–Rb from 5.63 to 2.76 Å, 1 O–Rb from 5.25 to 2.77 Å, 1 O–Rb from 6.32 to 2.78 Å, 1 O–Rb from 7.04 to 2.81 Å and 11 more, which may include new bonds.", "It has a moment of 3.00 μB. A state with another net moment lies within 0.02 eV of this one, so its moment is unsure. The crystal's gap in r²SCAN is 6.24 eV, and the vacancy leaves 3.0 empty states about 0.2 eV above the valence band.", "Many real oxides, nitrides and halides trap a hole on one or two anions beside a cation's vacancy, and a functional without exact exchange tends to spread it. So such a vacancy's empty levels may lie much deeper in the gap, and nothing here shows that it is a shallow acceptor.", "A learned potential (PET-OMat) gave DFT its first guess, and found no other low minimum by pushing the atoms around this vacancy. Eight further starting structures for DFT had a new bond between two of the vacancy's anions, or one anion moved into the empty site. Those gave no clearly lower form. The potential also relaxed nearby atoms of other elements into the empty site. Only its lowest result was a further starting structure for DFT, with one Rb moved in from 4.7 Å away, though the nearest Rb lies at 3.9 Å. That led to the lowest form. No run began with a new bond between the anions around the site that the Rb left, which might lower the form with the moved Rb. A form with the site still empty could persist behind a barrier, which wasn't calculated. Such a search can miss a still lower form. Also relaxed: the same site from a starting structure with bonded anions, 0.47 eV higher (its largest move is O's 0.84 Å and its shortest new contact is O–O at 1.47 Å); the same site from its first guess, 0.58 eV higher (its largest move is O's 0.48 Å and its shortest new contact is O–Rb at 2.89 Å); the same site from a starting structure with an anion in the empty site, 0.67 eV higher (its largest move is O's 1.67 Å, its shortest new contact is O–O at 1.35 Å and its highest filled level lies about 0.5 eV above the valence band); the same site from a starting structure with an anion in the empty site, 0.75 eV higher; the same site from a starting structure with an anion in the empty site, 0.85 eV higher. Part of that comparison is only on the relaxation's coarser k-points."]}, "run_times": {"this_property": ["The learned potential PET-OMat, relaxations of a supercell with a vacancy (107 atoms, 1 defect position): 4.4 min on 16 vCPUs (AMD EPYC).", "Our DFT code, r²SCAN relaxation in a fixed cell, 20 runs (107 atoms, 4 k-points): from 46 s (12 steps) to 3.0 min (spin-polarised, 16 steps) on 16 vCPUs, summing to 30 min.", "Our DFT code, r²SCAN single point, 34 runs: from 13 s (36 atoms, 48 k-points) to 2.0 min (107 atoms, 16 k-points, spin-polarised) on 16 vCPUs, summing to 25 min.", "Our DFT code, r²SCAN single point (36 atoms, 12 k-points): 14 s on 4 vCPUs (Intel Xeon).", "Our DFT code, r²SCAN relaxation in a fixed cell, 3 runs (4 k-points): from 87 s (108 atoms, 10 steps) to 2.5 min (107 atoms, spin-polarised, 10 steps) on 16 vCPUs (Intel Xeon), summing to 5.7 min.", "Our DFT code, r²SCAN single point, 8 runs (107 atoms, spin-polarised): from 39 s (4 k-points) to 8.4 min (16 k-points) on 16 vCPUs (Intel Xeon), summing to 20 min.", "Together these used 23 vCPU-hours.", "Its runs, timed or not, include those on the perfect crystal, but not any shared ones behind its element's energy.", "Besides those, the learned potential PET-OMat, relaxations with an atom of another element moved into the empty site: 13 min on 16 vCPUs (Intel Xeon), for 64 vacancies at once."]}}